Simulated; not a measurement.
{"formula": "FeCo2Ir9", "space_group": "P4/mmm", "property": "plasma frequency and Fermi velocity", "method": {"name": "r²SCAN", "program": "The DFT code and BoltzTraP2 26.3.1", "known_error": "In our tests on 28 metals, its plasma frequencies missed the measured ones by 13% in the median and were mostly too high, most of all in the magnets Fe and FeSn, at 1.7 and 2.6 times the measured."}, "notes": ["BoltzTraP2 interpolated the bands from 2763 irreducible k-points. The sums over the Fermi surface are at 300 K, without spin–orbit coupling. The plasma frequency is Drude's, unscreened. All electrons are taken to have one mean free path λ, which isn't calculated. Correlations that make electrons heavier are left out.", "These are the figures of the magnetic order that is given, and can change much with that order.", "The remaining notes are on the crystal's structure and ground state.", "r²SCAN puts the magnetic metals Cr, Fe and Co too low in energy beside many of their compounds, so one that has been made can seem unstable, most of all where that element is among its competing phases.", "r²SCAN can give a metal moments that are too large, or that the real one lacks, and can choose the wrong order."], "structure": {"cell": {"a": 3.8, "c": 11.329}, "sites": [["Fe", "1a", 0, 0, 0], ["Co", "2g", 0, 0, 0.333], ["Ir", "1c", 0.5, 0.5, 0], ["Ir", "2e", 0, 0.5, 0.5], ["Ir", "2h", 0.5, 0.5, 0.334], ["Ir", "4i", 0, 0.5, 0.1678]], "relaxed_in": "r²SCAN", "starting_structure": "a calculated one from the Alexandria database"}, "values": {"plasma_frequency_eV": 4.58, "rms_fermi_velocity_1e5_m_per_s": 3.6, "resistivity_times_mean_free_path_1e-16_ohm_m2": 9.4, "lowest_plasma_frequency_eV": 3.7, "highest_plasma_frequency_eV": 4.97, "resistivity_times_mean_free_path_along_best_axis_1e-16_ohm_m2": 8.23, "resistivity_times_mean_free_path_along_worst_axis_1e-16_ohm_m2": 13.1}, "ground_state": {"method": "r²SCAN", "program": "dft", "energy_above_hull_meV_per_atom": 46, "magnetic_order": "antiferromagnetic"}, "notes_on_the_results": {"notes": ["The plasma frequency is 4.97 eV in the ab plane and 3.70 along c, with a root mean square of 4.58. On their own k-mesh, these sums have 0.84 states per eV and atom at the Fermi level.", "The resistivity times λ is 8.23 × 10⁻¹⁶ Ω m² in the ab plane and 13.1 along c, with a harmonic mean of 9.40."]}, "run_times": {"this_property": ["r²SCAN single point with band energies, 32 runs (24 atoms, 294 k-points, spin-polarised): from 48 s (bands at 32 k-points) to 2.4 min (bands at 230 k-points) on 16 vCPUs, summing to 57 min.", "BoltzTraP2, band interpolation and Boltzmann transport, 6 runs (24 atoms, 50 bands): from 7 s (32 irreducible k-points) to 2.2 min (2,763 irreducible k-points) on 4 vCPUs (AMD EPYC), summing to 3.1 min.", "Together these used 15 vCPU-hours."]}}